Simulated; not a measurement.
{"formula": "Ba2YbCu4O8", "space_group": "Cmmm", "property": "magnetic moments under pressure", "method": {"name": "r²SCAN, from cells of slightly less and more volume with the shape and atoms relaxed, at 0 K", "program": "dft", "known_error": "In our tests of r²SCAN on three strongly magnetic metals, the net moment's fall with pressure was within 12% of the measured one in two of them, but three times too small in YFe₂, and in 29 crystals whose d ln m/d ln V was 1 or more, another meta-GGA found no magnetic order in half, and typically differed by a factor of two in the rest."}, "notes": ["The values leave out spin–orbit coupling.", "The remaining notes are on the crystal's structure and ground state.", "r²SCAN binds trivalent Yb too weakly, by about 0.6 eV for each Yb atom beyond its usual error, and divalent YbCl₂ by 0.4, in our tests against measurement. It also puts Yb's filled 4f levels too high, which narrows the gap of a compound of divalent Yb or closes it.", "r²SCAN can give a metal moments that are too large, or that the real one lacks, and can choose the wrong order."], "caution": "The crystal's structure or ground state is in some doubt; see the notes after the results.", "structure": {"cell": {"a": 3.843, "b": 27.066, "c": 3.841}, "sites": [["Ba", "4i", 0, 0.1344, 0], ["Yb", "2a", 0, 0, 0], ["Cu", "4j", 0, 0.2873, 0.5], ["Cu", "4j", 0, 0.4404, 0.5], ["O", "4i", 0, 0.4482, 0], ["O", "4j", 0, 0.0515, 0.5], ["O", "4j", 0, 0.2182, 0.5], ["O", "4j", 0, 0.3545, 0.5]], "relaxed_in": "r²SCAN", "starting_structure": "a calculated one from the Materials Project"}, "values": {"log_moment_slope_with_log_volume": null, "hydrostatic_bulk_modulus_GPa": null}, "ground_state": {"method": "r²SCAN", "program": "dft", "energy_above_hull_meV_per_atom": 0, "magnetic_order": "antiferromagnetic"}, "notes_on_the_results": {"notes": ["The moments end in another state, even with no strain, so the numbers that follow may be far off, and don't count as results. With 2% less and more volume (steps of 0.02 in ln V), and the shape and atoms relaxed, in the same magnetic order, the pressure changes by +2.35 and −2.01 GPa, which is a bulk modulus of 109 GPa. Each 1% of volume changes a by 0.09%, b by 0.57% and c by 0.34%. The integral of the spin density's size, which is 0.15 μB per atom, changes by −0.34% when squeezed and by +0.47% when stretched, but some spins turn over, so no slope is given.", "The remaining notes are on the crystal's structure and ground state.", "With an open 4f shell on Yb, the crystal may really have a gap: in our tests r²SCAN left none in NaYbS₂, to which HSE06 gave 2.2 eV."]}, "run_times": {"this_property": ["r²SCAN relaxation in a fixed cell, 8 runs (30 atoms, 243 k-points, spin-polarised): from 13 min (4 steps) to 19 min (6 steps) on 16 vCPUs, summing to 2.1 h.", "r²SCAN relaxation in a fixed cell (30 atoms, 243 k-points, spin-polarised, 7 steps): 31 min on 32 vCPUs (AMD EPYC).", "r²SCAN relaxation in a fixed cell, with its SCF unconverged (30 atoms, 243 k-points, spin-polarised): 8.8 min on 16 vCPUs (AMD EPYC).", "Together these used 53 vCPU-hours."]}}